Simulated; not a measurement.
{"formula": "Cd2P3Cl", "space_group": "C2/c", "property": "elastic stiffness", "method": {"name": "r²SCAN, from the stresses under strains of about 1% with the atoms relaxed, at 0 K", "program": "dft", "known_error": "In our tests of r²SCAN on semiconductors and insulators without moments, the bulk modulus was typically 6% from the measured one (167 crystals), and the shear modulus 4%, mostly too high (57)."}, "notes": ["The constants are the independent ones, in Voigt's notation, with x along a and y in the plane of a and b.", "The first three moduli are a polycrystal's, as Hill's means of Reuss's and Voigt's bounds, and they give the sound speeds and the Debye temperature. The hydrostatic bulk modulus is a single crystal's, in the limit of zero pressure. The minimum conductivity is Cahill's estimate of what vibrations alone would carry in the same solid fully disordered, at high temperature, and isn't the crystal's.", "An elastically stable crystal can still have unstable vibrations.", "The remaining notes are on the crystal's structure and ground state.", "The gap in r²SCAN is typically 20 to 30% too narrow, by our tests."], "values": {"bulk_modulus_GPa": 49.1, "shear_modulus_GPa": 25.3, "young_modulus_GPa": 64.9, "poisson_ratio": 0.28, "elastically_stable": true, "elastic_constants_GPa": {"C11": 88.7, "C12": 46.5, "C13": 25.0, "C22": 75.7, "C23": 29.3, "C33": 84.8, "C44": 26.7, "C55": 22.7, "C66": 32.9, "C15": -6.2, "C25": -5.4, "C35": -6.7, "C46": -5.4}, "density_g_per_cm3": 4.32, "hydrostatic_bulk_modulus_GPa": 48.0, "bulk_modulus_bounds_GPa": [48.0, 50.1], "shear_modulus_bounds_GPa": [24.3, 26.4], "universal_anisotropy_index": 0.46, "bulk_over_shear_modulus": 1.94, "young_moduli_along_x_y_z_GPa": [59.2, 47.9, 71.8], "linear_compressibilities_along_x_y_z_per_TPa": [5.73, 6.93, 8.15], "longitudinal_sound_speed_km_per_s": 4.38, "transverse_sound_speed_km_per_s": 2.42, "mean_sound_speed_km_per_s": 2.7, "debye_temperature_K": 284, "minimum_lattice_thermal_conductivity_W_per_m_K": 0.64}, "structure": {"cell": {"a": 8.027, "b": 9.055, "c": 7.6, "beta": 100.57}, "sites": [["Cd", "8f", 0.2433, 0.1513, 0.2867], ["P", "4e", 0, 0.8038, 0.25], ["P", "8f", 0.1159, 0.0463, 0.9653], ["Cl", "4e", 0, 0.3634, 0.25]], "relaxed_in": "r²SCAN", "starting_structure": "a measured one from the Crystallography Open Database"}, "ground_state": {"method": "r²SCAN", "program": "dft", "energy_above_hull_meV_per_atom": 2, "magnetic_order": "none"}, "notes_on_the_results": {"notes": ["The remaining notes are on the crystal's structure and ground state.", "The crystal's relaxation began in space group Cc with 12 atoms in the primitive cell, and ended within 0.03 Å of the higher symmetry of space group C2/c."]}, "run_times": {"this_property": ["r²SCAN relaxation in a fixed cell for the elastic constants, 9 runs (12 atoms, 75 k-points): from 11 s (3 steps) to 27 s (6 steps) on 16 vCPUs (AMD EPYC), summing to 2.9 min."]}}